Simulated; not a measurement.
{"material": "CuZn(110) on Y₂Si₂O₇(111) (thortveitite structure)", "family": "metal films on oxides and halides", "design": {"metal": "CuZn(110)", "substrate": "Y2Si2O7(111)"}, "interface": "CuZn(110) on Y₂Si₂O₇(111) (thortveitite structure)", "metal_structure": "caesium chloride", "model": "A clean film on a clean face, at 0 K. It is strained to a common cell with at least six of its atoms to a layer, and never to a smaller one or a multiple of that, even where the two lattices match, so it usually meets the face at many different sites. The work of adhesion is the work to part them, or twice the metal's surface energy if that is less. The contact angle follows from it by the Young–Dupré equation.", "method": "r²SCAN+rVV10 with PAW at 450 eV, in the DFT code. The learned potential PET-MAD searched for the face's reconstruction and the film's placing, and DFT relaxed the lowest that it found, with the ceramic's lower half held and the film's outer layers rigid. There is no dipole correction. Each material's crystal and surface energy, and an insulator's band edges, were calculated once beforehand, and aren't among this design's timed runs.", "check_against_measurements": {"summary": "The work of adhesion was compared with published wetting, mostly read at second hand (Harding 1970, Ogino 1973, Li 1992, Gladkikh 2015, and others). Nearly all is of liquid drops, whose works were divided by 0.78, the median ratio of the liquids' measured tensions to the calculated surface energies. On 46 pairs, changes were 0.73 J/m² off, against 0.84 for predicting none, but changes of substrate alone were no better than predicting none, and Fe, Co and Ni on silica came out about 1 J/m² too low. So the least change is supported only for a change of metal. A single contact angle, fitted to all pairs, does better, at 0.60. Pairs that reacted in the laboratory were left out, though some are allowed here, such as Ti on MgO. The angle was not scored, and the height and the barrier are unchecked. Three pairs that were found later, on Y₂O₃ and BaTiO₃, were missed by 0.4 to 0.6 J/m², and leave those figures nearly as they are. Only 16 of the listed crystals were compared, so the rest are unchecked, as are films of Sb, Bi and compounds.", "properties": {"work of adhesion": {"bar": "missed, with an error in a change of 0.73 J/m² where at most 0.45 was allowed, and 73% of signs right where 80% were needed", "least_change_taken_as_resolved": "0.8 J/m²"}}, "failed": {"a work of adhesion's change between two substrates": "an error in a change of 0.68 J/m², against a bar of 0.45 and 0.60 for predicting no change"}}, "warnings": ["The film is perfectly ordered, and none of its elements is let gather at a face. Its contact angle is only formal."], "work_of_adhesion_J_per_m2": 0.72, "work_to_part_J_per_m2": 0.72, "work_to_part_before_sides_relax_J_per_m2": 1.0, "work_to_part_by_PET_MAD_J_per_m2": 0.57, "given_back_as_sides_relax_J_per_m2": {"film": 0.09, "ceramic": 0.19}, "contact_angle_degrees": 124, "metal_surface_energy_J_per_m2": 1.61, "ceramic_surface_energy_mean_of_both_faces_J_per_m2": 1.54, "first_layer_above_highest_ceramic_atom_angstrom": 2.02, "first_layer_to_nearest_ceramic_atom": {"Cu–O": {"least_angstrom": 2.81, "mean_angstrom": 3.26, "film_atoms": 11, "film_atoms_near_the_least": 3, "near_means_within_angstrom": 0.35}, "Cu–Y": {"least_angstrom": 2.94, "mean_angstrom": 3.7, "film_atoms": 11, "film_atoms_near_the_least": 4, "near_means_within_angstrom": 0.35}, "Cu–Si": {"least_angstrom": 3.71, "mean_angstrom": 4.23, "film_atoms": 11, "film_atoms_near_the_least": 4, "near_means_within_angstrom": 0.35}, "Zn–O": {"least_angstrom": 2.05, "mean_angstrom": 2.68, "film_atoms": 11, "film_atoms_near_the_least": 6, "near_means_within_angstrom": 0.35}, "Zn–Y": {"least_angstrom": 3.27, "mean_angstrom": 3.63, "film_atoms": 11, "film_atoms_near_the_least": 7, "near_means_within_angstrom": 0.35}, "Zn–Si": {"least_angstrom": 3.17, "mean_angstrom": 3.6, "film_atoms": 11, "film_atoms_near_the_least": 6, "near_means_within_angstrom": 0.35}}, "in_the_top_angstrom_of_a_cell_of_the_bare_face": "3 O, 1 Y and 1 Si", "area_angstrom2": 131.2, "film_principal_strains": [0.051, -0.0498], "angle_as_laid_between_film_shortest_in_plane_bond_and_face_shortest_repeat_degrees": 7.9, "k_mesh": [3, 2, 1], "electron_barrier_with_HSE06_edges_eV": 2.62, "ceramic_HSE06_gap_on_its_mesh_eV": 6.62, "barrier_range_over_the_middle_atoms_eV": 0.56, "barrier_definition": "The bulk's HSE06 conduction edge, lined up on the electrostatic potential at the slab's middle atoms, less the slab's r²SCAN+rVV10 Fermi level. The range is the span of those atoms' line-ups. That span is between single sites of a thin, relaxed slab, and isn't the mean's error. In 173 test designs the innermost atoms alone moved the mean by at most about 0.25 eV.", "bulk_HSE06_and_r2SCAN_edges_seconds_on_16_CPUs": 20, "crystals": ["Y₂Si₂O₇ is indexed in C2/m, with a = 6.875 Å, b = 8.963 Å, c = 4.717 Å, β = 101.7°, as DFT relaxed it. It started from the Crystallography Open Database's entry 2013549, which PET-MAD relaxed first.", "CuZn is indexed in Pm-3m, with a = 2.906 Å, as DFT relaxed it. It started from the Crystallography Open Database's entry 9008814, which PET-MAD relaxed first."], "structure_relaxed_by_PET_MAD": {"cell_angstrom": [[4.769, 7.744, 0.0], [-12.176, 7.744, 0.0], [0.0, 0.0, 28.141]], "elements": ["O", "O", "O", "Y", "Y", "Y", "O", "O", "O", "Si", "Si", "Si", "O", "O", "O", "O", "O", "O", "O", "O", "O", "Si", "Si", "Si", "O", "O", "O", "Y", "Y", "Y", "O", "O", "O", "O", "O", "O", "Y", "Y", "Y", "O", "O", "O", "Si", "Si", "Si", "O", "O", "O", "O", "O", "O", "O", "O", "O", "Si", "Si", "Si", "O", "O", "O", "Y", "Y", "Y", "O", "O", "O", "O", "O", "O", "Y", "Y", "Y", "O", "O", "O", "Si", "Si", "Si", "O", "O", "O", "O", "O", "O", "O", "O", "O", "Si", "Si", "Si", "O", "O", "O", "Y", "Y", "Y", "O", "O", "O", "Zn", "Zn", "Zn", "Zn", "Zn", "Zn", "Zn", "Zn", "Zn", "Zn", "Zn", "Cu", "Cu", "Cu", "Cu", "Cu", "Cu", "Cu", "Cu", "Cu", "Cu", "Cu", "Zn", "Zn", "Zn", "Zn", "Zn", "Zn", "Zn", "Zn", "Zn", "Zn", "Zn", "Cu", "Cu", "Cu", "Cu", "Cu", "Cu", "Cu", "Cu", "Cu", "Cu", "Cu", "Zn", "Zn", "Zn", "Zn", "Zn", "Zn", "Zn", "Zn", "Zn", "Zn", "Zn", "Cu", "Cu", "Cu", "Cu", "Cu", "Cu", "Cu", "Cu", "Cu", "Cu", "Cu", "Zn", "Zn", "Zn", "Zn", "Zn", "Zn", "Zn", "Zn", "Zn", "Zn", "Zn", "Cu", "Cu", "Cu", "Cu", "Cu", "Cu", "Cu", "Cu", "Cu", "Cu", "Cu"], "positions_angstrom": [[-10.124, 7.568, 5.5], [1.172, 7.568, 5.5], [-4.476, 7.568, 5.5], [-4.784, 12.995, 6.072], [1.743, 5.251, 6.072], [-3.905, 5.251, 6.072], [-6.474, 11.721, 5.797], [0.054, 3.976, 5.797], [-5.594, 3.976, 5.797], [-3.348, 8.263, 6.473], [-8.996, 8.263, 6.473], [2.3, 8.263, 6.473], [-2.454, 6.92, 6.782], [-8.102, 6.92, 6.782], [3.194, 6.92, 6.782], [-2.076, 9.35, 6.3], [-7.724, 9.35, 6.3], [-1.197, 1.606, 6.3], [-3.368, 11.599, 6.63], [-9.016, 11.599, 6.63], [-2.489, 3.855, 6.63], [-1.887, 11.01, 6.777], [-7.535, 11.01, 6.777], [-1.007, 3.266, 6.777], [-4.32, 8.92, 7.596], [-9.968, 8.92, 7.596], [1.328, 8.92, 7.596], [-11.782, 7.64, 7.173], [-0.486, 7.64, 7.173], [-6.134, 7.64, 7.173], [-5.715, 13.765, 7.923], [0.812, 6.021, 7.923], [-4.836, 6.021, 7.923], [-6.959, 11.06, 8.317], [-0.431, 3.315, 8.317], [-1.31, 11.06, 8.317], [-5.102, 10.097, 9.202], [1.426, 2.353, 9.202], [0.546, 10.097, 9.202], [-1.005, 8.388, 9.217], [-6.653, 8.388, 9.217], [-0.126, 0.644, 9.217], [-5.063, 13.572, 9.404], [1.464, 5.828, 9.404], [-4.184, 5.828, 9.404], [-4.187, 12.198, 9.479], [2.34, 4.454, 9.479], [-3.308, 4.454, 9.479], [-8.867, 7.075, 9.834], [2.429, 7.075, 9.834], [-3.219, 7.075, 9.834], [-3.13, 9.657, 10.235], [-8.778, 9.657, 10.3], [-2.246, 1.908, 10.28], [-2.243, 8.299, 10.273], [-7.884, 8.291, 10.285], [3.416, 8.293, 10.287], [-6.317, 13.479, 10.461], [0.192, 5.725, 10.433], [-5.449, 5.724, 10.45], [-2.223, 11.714, 10.266], [-7.859, 11.732, 10.258], [-1.343, 3.98, 10.258], [-6.104, 10.68, 11.234], [0.439, 2.994, 11.244], [-0.445, 10.715, 11.259], [-1.615, 8.064, 11.784], [-7.284, 8.029, 11.798], [4.083, 8.052, 11.782], [-6.798, 14.168, 12.499], [-0.328, 6.422, 12.457], [-6.002, 6.378, 12.486], [-7.8, 5.116, 11.935], [-8.567, 12.821, 12.022], [-2.127, 5.128, 11.94], [-5.55, 10.718, 12.759], [0.848, 3.095, 12.814], [-4.725, 3.04, 12.809], [-4.111, 10.083, 12.934], [-10.056, 9.949, 13.142], [-3.382, 2.252, 13.074], [-5.343, 12.334, 13.219], [1.252, 4.695, 13.195], [-4.423, 4.663, 13.214], [-9.515, 6.968, 13.06], [1.709, 7.084, 12.713], [-3.977, 7.072, 12.836], [-8.744, 5.528, 13.174], [2.542, 5.722, 13.046], [-3.135, 5.69, 13.06], [-1.126, 10.342, 13.841], [-6.619, 10.114, 13.813], [-0.42, 2.795, 13.78], [-2.706, 8.798, 13.659], [-8.415, 8.855, 13.63], [-1.834, 1.058, 13.642], [-7.59, 5.746, 14.306], [3.573, 6.296, 14.189], [-2.033, 6.173, 14.179], [-1.228, 17.582, 15.827], [-4.528, 14.765, 16.338], [-2.99, 19.591, 16.353], [-6.253, 16.766, 16.269], [-9.483, 14.043, 16.153], [-7.965, 18.843, 15.831], [-11.334, 16.055, 16.243], [-9.728, 21.101, 16.122], [-13.053, 18.242, 15.9], [-11.672, 23.196, 16.318], [-2.672, 12.627, 16.126], [-3.501, 10.117, 16.473], [-1.978, 15.219, 16.443], [-5.242, 12.229, 16.504], [-3.753, 17.145, 16.536], [-6.96, 14.329, 16.486], [-5.503, 19.274, 16.487], [-8.823, 16.513, 16.559], [-7.165, 21.306, 16.458], [-10.506, 18.564, 16.453], [-9.114, 23.648, 16.543], [-12.238, 20.666, 16.471], [-4.083, 11.387, 18.529], [-2.627, 16.276, 18.563], [-5.879, 13.479, 18.541], [-4.395, 18.429, 18.55], [-7.66, 15.6, 18.531], [-6.174, 20.511, 18.558], [-9.489, 17.713, 18.574], [-7.95, 22.609, 18.482], [-11.211, 19.808, 18.534], [-9.778, 24.766, 18.577], [-0.833, 14.188, 18.471], [-0.128, 16.67, 18.479], [-3.342, 13.802, 18.354], [-1.834, 18.679, 18.4], [-5.159, 15.97, 18.54], [-3.671, 20.91, 18.394], [-6.976, 18.067, 18.343], [-10.2, 15.229, 18.452], [-8.687, 20.102, 18.181], [-12.037, 17.358, 18.331], [-10.471, 22.248, 18.377], [-13.744, 19.414, 18.189], [-0.681, 17.956, 20.586], [-3.955, 15.139, 20.586], [-2.461, 20.068, 20.586], [-5.735, 17.252, 20.586], [-9.01, 14.435, 20.586], [-7.516, 19.364, 20.586], [-10.79, 16.548, 20.586], [-9.296, 21.476, 20.586], [-12.57, 18.66, 20.586], [-11.076, 23.588, 20.586], [-2.175, 13.027, 20.586], [-2.922, 10.563, 20.586], [-1.428, 15.491, 20.586], [-4.702, 12.675, 20.586], [-3.208, 17.604, 20.586], [-6.482, 14.787, 20.586], [-4.988, 19.716, 20.586], [-8.263, 16.899, 20.586], [-6.768, 21.828, 20.586], [-10.043, 19.012, 20.586], [-8.549, 23.94, 20.586], [-11.823, 21.124, 20.586], [-3.812, 11.619, 22.641], [-2.318, 16.548, 22.641], [-5.592, 13.731, 22.641], [-4.098, 18.66, 22.641], [-7.373, 15.843, 22.641], [-5.878, 20.772, 22.641], [-9.153, 17.956, 22.641], [-7.659, 22.884, 22.641], [-10.933, 20.068, 22.641], [-9.439, 24.996, 22.641], [-0.538, 14.435, 22.641], [0.21, 16.9, 22.641], [-3.065, 14.083, 22.641], [-1.571, 19.012, 22.641], [-4.845, 16.195, 22.641], [-3.351, 21.124, 22.641], [-6.625, 18.308, 22.641], [-9.9, 15.491, 22.641], [-8.406, 20.42, 22.641], [-11.68, 17.604, 22.641], [-10.186, 22.532, 22.641], [-13.46, 19.716, 22.641]]}, "structure_relaxed_by_DFT": {"cell_angstrom": [[4.769, 7.744, 0.0], [-12.176, 7.744, 0.0], [0.0, 0.0, 28.141]], "elements": ["O", "O", "O", "Y", "Y", "Y", "O", "O", "O", "Si", "Si", "Si", "O", "O", "O", "O", "O", "O", "O", "O", "O", "Si", "Si", "Si", "O", "O", "O", "Y", "Y", "Y", "O", "O", "O", "O", "O", "O", "Y", "Y", "Y", "O", "O", "O", "Si", "Si", "Si", "O", "O", "O", "O", "O", "O", "O", "O", "O", "Si", "Si", "Si", "O", "O", "O", "Y", "Y", "Y", "O", "O", "O", "O", "O", "O", "Y", "Y", "Y", "O", "O", "O", "Si", "Si", "Si", "O", "O", "O", "O", "O", "O", "O", "O", "O", "Si", "Si", "Si", "O", "O", "O", "Y", "Y", "Y", "O", "O", "O", "Zn", "Zn", "Zn", "Zn", "Zn", "Zn", "Zn", "Zn", "Zn", "Zn", "Zn", "Cu", "Cu", "Cu", "Cu", "Cu", "Cu", "Cu", "Cu", "Cu", "Cu", "Cu", "Zn", "Zn", "Zn", "Zn", "Zn", "Zn", "Zn", "Zn", "Zn", "Zn", "Zn", "Cu", "Cu", "Cu", "Cu", "Cu", "Cu", "Cu", "Cu", "Cu", "Cu", "Cu", "Zn", "Zn", "Zn", "Zn", "Zn", "Zn", "Zn", "Zn", "Zn", "Zn", "Zn", "Cu", "Cu", "Cu", "Cu", "Cu", "Cu", "Cu", "Cu", "Cu", "Cu", "Cu", "Zn", "Zn", "Zn", "Zn", "Zn", "Zn", "Zn", "Zn", "Zn", "Zn", "Zn", "Cu", "Cu", "Cu", "Cu", "Cu", "Cu", "Cu", "Cu", "Cu", "Cu", "Cu"], "positions_angstrom": [[-10.124, 7.568, 5.5], [1.172, 7.568, 5.5], [-4.476, 7.568, 5.5], [-4.784, 12.995, 6.072], [1.743, 5.251, 6.072], [-3.905, 5.251, 6.072], [-6.474, 11.721, 5.797], [0.054, 3.976, 5.797], [-5.594, 3.976, 5.797], [-3.348, 8.263, 6.473], [-8.996, 8.263, 6.473], [2.3, 8.263, 6.473], [-2.454, 6.92, 6.782], [-8.102, 6.92, 6.782], [3.194, 6.92, 6.782], [-2.076, 9.35, 6.3], [-7.724, 9.35, 6.3], [-1.197, 1.606, 6.3], [-3.368, 11.599, 6.63], [-9.016, 11.599, 6.63], [-2.489, 3.855, 6.63], [-1.887, 11.01, 6.777], [-7.535, 11.01, 6.777], [-1.007, 3.266, 6.777], [-4.32, 8.92, 7.596], [-9.968, 8.92, 7.596], [1.328, 8.92, 7.596], [-11.782, 7.64, 7.173], [-0.486, 7.64, 7.173], [-6.134, 7.64, 7.173], [-5.715, 13.765, 7.923], [0.812, 6.021, 7.923], [-4.836, 6.021, 7.923], [-6.959, 11.06, 8.317], [-0.431, 3.315, 8.317], [-1.31, 11.06, 8.317], [-5.102, 10.097, 9.202], [1.426, 2.353, 9.202], [0.546, 10.097, 9.202], [-1.005, 8.388, 9.217], [-6.653, 8.388, 9.217], [-0.126, 0.644, 9.217], [-5.063, 13.572, 9.404], [1.464, 5.828, 9.404], [-4.184, 5.828, 9.404], [-4.187, 12.198, 9.479], [2.34, 4.454, 9.479], [-3.308, 4.454, 9.479], [-8.867, 7.075, 9.834], [2.429, 7.075, 9.834], [-3.219, 7.075, 9.834], [-3.126, 9.658, 10.209], [-8.774, 9.661, 10.276], [-2.245, 1.909, 10.263], [-2.243, 8.299, 10.272], [-7.885, 8.294, 10.285], [3.416, 8.293, 10.286], [-6.322, 13.482, 10.454], [0.184, 5.729, 10.423], [-5.457, 5.724, 10.437], [-2.218, 11.714, 10.281], [-7.852, 11.738, 10.273], [-1.337, 3.981, 10.272], [-6.103, 10.67, 11.216], [0.45, 2.988, 11.213], [-0.44, 10.704, 11.24], [-1.614, 8.058, 11.769], [-7.285, 8.027, 11.787], [4.086, 8.048, 11.767], [-6.798, 14.177, 12.524], [-0.329, 6.428, 12.478], [-6.004, 6.388, 12.499], [-7.786, 5.108, 11.931], [-8.548, 12.801, 12.039], [-2.107, 5.107, 11.95], [-5.546, 10.697, 12.746], [0.85, 3.079, 12.79], [-4.731, 3.024, 12.797], [-4.104, 10.062, 12.888], [-10.056, 9.921, 13.094], [-3.387, 2.233, 13.051], [-5.337, 12.317, 13.196], [1.257, 4.679, 13.171], [-4.426, 4.649, 13.191], [-9.511, 6.959, 13.015], [1.708, 7.068, 12.66], [-3.975, 7.057, 12.757], [-8.745, 5.521, 13.16], [2.541, 5.718, 13.034], [-3.141, 5.684, 13.04], [-1.145, 10.319, 13.81], [-6.615, 10.081, 13.79], [-0.429, 2.769, 13.732], [-2.723, 8.768, 13.654], [-8.418, 8.842, 13.638], [-1.838, 1.04, 13.635], [-7.593, 5.766, 14.292], [3.562, 6.344, 14.165], [-2.06, 6.216, 14.161], [-1.256, 17.536, 15.888], [-4.564, 14.737, 16.36], [-3.032, 19.555, 16.324], [-6.302, 16.728, 16.257], [-9.524, 14.005, 16.174], [-8.005, 18.83, 15.855], [-11.342, 16.039, 16.256], [-9.777, 21.073, 16.116], [-13.086, 18.215, 15.91], [-11.688, 23.172, 16.318], [-2.714, 12.582, 16.116], [-3.511, 10.097, 16.462], [-2.009, 15.163, 16.433], [-5.275, 12.208, 16.473], [-3.801, 17.125, 16.52], [-6.995, 14.275, 16.45], [-5.535, 19.23, 16.454], [-8.853, 16.497, 16.551], [-7.211, 21.293, 16.429], [-10.54, 18.552, 16.445], [-9.111, 23.607, 16.53], [-12.288, 20.652, 16.456], [-4.118, 11.365, 18.488], [-2.659, 16.256, 18.514], [-5.903, 13.457, 18.503], [-4.423, 18.412, 18.513], [-7.683, 15.564, 18.481], [-6.196, 20.49, 18.507], [-9.52, 17.694, 18.543], [-7.97, 22.578, 18.457], [-11.24, 19.791, 18.498], [-9.809, 24.738, 18.535], [-0.857, 14.173, 18.449], [-0.167, 16.656, 18.439], [-3.364, 13.778, 18.351], [-1.873, 18.665, 18.373], [-5.193, 15.955, 18.512], [-3.688, 20.876, 18.381], [-7.006, 18.037, 18.332], [-10.223, 15.207, 18.435], [-8.712, 20.078, 18.192], [-12.072, 17.333, 18.324], [-10.498, 22.229, 18.362], [-13.772, 19.399, 18.216], [-0.646, 17.99, 20.534], [-3.921, 15.174, 20.534], [-2.427, 20.102, 20.534], [-5.701, 17.286, 20.534], [-8.976, 14.47, 20.534], [-7.481, 19.398, 20.534], [-10.756, 16.582, 20.534], [-9.262, 21.511, 20.534], [-12.536, 18.694, 20.534], [-11.042, 23.623, 20.534], [-2.141, 13.062, 20.534], [-2.888, 10.598, 20.534], [-1.394, 15.526, 20.534], [-4.668, 12.71, 20.534], [-3.174, 17.638, 20.534], [-6.448, 14.822, 20.534], [-4.954, 19.75, 20.534], [-8.228, 16.934, 20.534], [-6.734, 21.862, 20.534], [-10.009, 19.046, 20.534], [-8.514, 23.975, 20.534], [-11.789, 21.158, 20.534], [-3.778, 11.654, 22.589], [-2.284, 16.582, 22.589], [-5.558, 13.766, 22.589], [-4.064, 18.694, 22.589], [-7.338, 15.878, 22.589], [-5.844, 20.806, 22.589], [-9.119, 17.99, 22.589], [-7.624, 22.919, 22.589], [-10.899, 20.102, 22.589], [-9.405, 25.031, 22.589], [-0.504, 14.47, 22.589], [0.244, 16.934, 22.589], [-3.031, 14.118, 22.589], [-1.537, 19.046, 22.589], [-4.811, 16.23, 22.589], [-3.317, 21.158, 22.589], [-6.591, 18.342, 22.589], [-9.866, 15.526, 22.589], [-8.372, 20.454, 22.589], [-11.646, 17.638, 22.589], [-10.152, 22.567, 22.589], [-13.426, 19.75, 22.589]]}, "run_times": ["search of a film's placings with PET-MAD (187 atoms): 201 s on 16 vCPUs (AMD EPYC).", "r²SCAN+rVV10 relaxation of a slab, 5 runs (88 to 187 atoms): 83 to 823 s each on 16 vCPUs (AMD EPYC, Intel Xeon).", "r²SCAN+rVV10 levels of a slab (187 atoms): 156 s on 16 vCPUs (AMD EPYC)."]}